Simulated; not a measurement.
{"formula": "C17H14NOP", "space_group": "P-1", "property": "spin–orbit splittings at the band edges", "method": {"name": "r²SCAN with spin–orbit coupling", "program": "dft", "known_error": "In our tests on 11 semiconductors with no atom heavier than tellurium, r²SCAN's split-off energies were typically 5% under the measured ones (in Carrier and Wei, arXiv:cond-mat/0403409), while its gaps are usually too narrow, and its spin splittings have had only one test against measurement (Sakano et al., arXiv:1205.3005)."}, "notes": ["The bands, and so the gap, were made self-consistent with spin–orbit coupling, with no atom moved.", "The crystal has an inversion, which with time reversal keeps every level twofold, so no band's spins are split.", "Coordinates of k are in the reciprocal axes of the conventional cell.", "The remaining notes are on the crystal's structure and ground state.", "In a crystal of molecules, the gap in r²SCAN+rVV10 was typically 35 to 45% narrower than by G₀W₀ in our tests."], "structure": {"cell": {"a": 8.081, "b": 8.966, "c": 10.258, "alpha": 71.32, "beta": 74.7, "gamma": 79.04}, "sites": [["C", "2i", 0.0251, 0.2306, 0.3931], ["C", "2i", 0.0723, 0.3378, 0.1407], ["C", "2i", 0.0787, 0.8476, 0.1841], ["C", "2i", 0.0769, 0.7184, 0.8579], ["C", "2i", 0.1126, 0.6849, 0.2407], ["C", "2i", 0.1242, 0.3144, 0.2664], ["C", "2i", 0.124, 0.827, 0.6057], ["C", "2i", 0.1759, 0.801, 0.731], ["C", "2i", 0.1988, 0.9307, 0.0729], ["C", "2i", 0.2692, 0.604, 0.1883], ["C", "2i", 0.2935, 0.4598, 0.5094], ["C", "2i", 0.3172, 0.4093, 0.649], ["C", "2i", 0.3357, 0.3525, 0.4326], ["C", "2i", 0.3531, 0.8511, 0.0179], ["C", "2i", 0.3879, 0.6886, 0.0765], ["C", "2i", 0.3842, 0.2574, 0.7071], ["C", "2i", 0.436, 0.1469, 0.626], ["H", "2i", 0.0426, 0.0897, 0.775], ["H", "2i", 0.0172, 0.6201, 0.325], ["H", "2i", 0.0626, 0.21, 0.4919], ["H", "2i", 0.1155, 0.6995, 0.956], ["H", "2i", 0.1489, 0.4012, 0.0409], ["H", "2i", 0.1696, 0.0573, 0.0285], ["H", "2i", 0.1995, 0.8918, 0.506], ["H", "2i", 0.2436, 0.5806, 0.4634], ["H", "2i", 0.2918, 0.8453, 0.731], ["H", "2i", 0.2811, 0.4936, 0.7106], ["H", "2i", 0.4061, 0.2175, 0.813], ["H", "2i", 0.4447, 0.9132, 0.9279], ["H", "2i", 0.4382, 0.121, 0.4329], ["H", "2i", 0.5075, 0.6259, 0.0329], ["P", "2i", 0.3265, 0.3903, 0.2482], ["O", "2i", 0.4921, 0.9911, 0.3332], ["N", "2i", 0.4031, 0.202, 0.4921]], "relaxed_in": "r²SCAN+rVV10", "starting_structure": "a measured one from the Crystallography Open Database"}, "values": {"r²SCAN_gap_without_the_coupling_eV": 2.88, "r²SCAN_gap_with_the_coupling_eV": 2.88, "valence_top_at": "near k = (0.04, 0.29, 0.38)", "conduction_bottom_at": "zone-boundary point k = (0.5, 0, 0)", "valence_spin_splitting_meV": 0, "valence_spin_splitting_coefficient_α_eV_Å": 0, "conduction_spin_splitting_meV": 0, "conduction_spin_splitting_coefficient_α_eV_Å": 0}, "ground_state": {"method": "r²SCAN+rVV10", "program": "dft", "energy_above_hull_meV_per_atom": 213, "magnetic_order": "none"}, "notes_on_the_results": {"notes": ["Without the coupling, neither edge is a threefold level that lies clear of the other bands, so no split-off energy is given."]}, "run_times": {"this_property": ["r²SCAN single point, 2 runs (68 atoms): 7 s (18 k-points) and 19 s (75 k-points) on 16 vCPUs (AMD EPYC).", "r²SCAN single point with band energies, 3 runs (68 atoms, 18 k-points): from 16 s (bands at 44 k-points) to 54 s (bands at 78 k-points) on 16 vCPUs, summing to 1.8 min.", "r²SCAN+SOC single point with band energies (68 atoms, 18 k-points, with a search for the band edges over many further k-points): 23 s on 16 vCPUs (AMD EPYC).", "Together these used 42 vCPU-minutes."]}}